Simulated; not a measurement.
{"formula": "Sr2YGaS5", "space_group": "Cmc2_1", "property": "band gap", "method": {"name": "HSE06, without phonons or spin–orbit coupling, but for the values that name the coupling", "program": "dft", "known_error": "In our tests on 150 semiconductors to which it gave 1 to 4 eV, HSE06 missed the measured gap by 0.3 eV on average, and was up to about 1 eV too narrow in ionic ones."}, "values": {"band_gap_eV": 2.85, "gap_type": "direct", "valence_top_at": "Γ", "conduction_bottom_at": "Γ", "least_direct_gap_eV": 2.85, "band_gap_with_spin_orbit_eV": 2.84}, "structure": {"cell": {"a": 3.94, "b": 17.787, "c": 12.364}, "sites": [["Sr", "4a", 0, 0.1158, 0], ["Sr", "4a", 0, 0.126, 0.3568], ["Y", "4a", 0, 0.2069, 0.6545], ["Ga", "4a", 0, 0.4439, 0.2515], ["S", "4a", 0, 0.0438, 0.6482], ["S", "4a", 0, 0.2935, 0.0069], ["S", "4a", 0, 0.319, 0.3097], ["S", "4a", 0, 0.3542, 0.6755], ["S", "4a", 0, 0.4975, 0.9094]], "relaxed_in": "r²SCAN", "starting_structure": "a calculated one from the Alexandria database"}, "ground_state": {"method": "r²SCAN", "program": "dft", "energy_above_hull_meV_per_atom": 19, "band_gap_eV": 2.23, "magnetic_order": "none"}, "notes_on_the_results": {"notes": ["The gap with spin–orbit coupling is HSE06's, less the 0.01 eV that the coupling takes from the gap in r²SCAN on this structure."]}, "run_times": {"this_property": ["HSE06 single point with band energies (18 atoms, 24 k-points, bands at 2 k-points): 47 s on 16 vCPUs (AMD EPYC).", "r²SCAN+SOC single point with band energies (18 atoms, 24 k-points, with a search for the band edges over many further k-points): 2.1 min on 16 vCPUs (AMD EPYC).", "Together these used 46 vCPU-minutes.", "Of these, the runs added for a study of the band edges with spin–orbit coupling (methods run: r²SCAN+SOC) used 33 vCPU-minutes.", "A calculation may also rest on runs that weren't added for it."]}}